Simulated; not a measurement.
{"formula": "LaNi2Pt3", "space_group": "P6/mmm", "property": "magnetocrystalline anisotropy and orbital moments", "method": {"name": "r²SCAN with spin–orbit coupling, in the projected form, by second variation, summed by tetrahedra", "program": "dft", "known_error": "On 20 ferromagnetic metals in our tests, given their measured structures and orders, it had the measured easy direction for 16 and the anisotropy constant within a factor of two for 10, but another order can reverse its sign. r²SCAN has no unique form for spins that can tilt. On 60 random magnets with small cells, in the DFT code but with smearing, older PAW data and coarser k-meshes, the spin–orbit part in its multicollinear form, which we trust less, differed from the projected form's by a median of 21%, and had the other sign for 6. In the projected form, second variation came within 10% of self-consistent runs for 56 of the 58 of those that had both."}, "notes": ["With so heavy an element, second variation can be a third off a self-consistent result.", "The anisotropy is for 0 K, and includes the dipolar energy. We haven't tested the orbital moments against measurements."], "caution": "The crystal's structure or ground state is in some doubt; see the notes after the results.", "structure": {"cell": {"a": 5.365, "c": 4.05}, "sites": [["La", "1a", 0, 0, 0], ["Ni", "2c", "1/3", "2/3", 0], ["Pt", "3g", 0.5, 0, 0.5]], "relaxed_in": "r²SCAN", "starting_structure": "a calculated one from the Open Quantum Materials Database"}, "values": {"anisotropy_constant_MJ_per_m3": -1.34, "anisotropy_energy_meV_per_magnetic_atom": -0.42, "easy_plane_at_right_angles_to": "c", "direction_is_clear_of_the_k_point_error": true, "orbital_moments_μB": {"spins along c": {"Ni": 0.017}, "spins along a": {"Ni": 0.008}}}, "ground_state": {"method": "r²SCAN", "program": "dft", "energy_above_hull_meV_per_atom": 0, "magnetic_order": "antiferromagnetic", "kind_of_order_is_decided_in_this_method": false}, "notes_on_the_results": {"notes": ["In the calculated order, spins are parallel out to 3.10 Å, and opposed in all of the Ni–Ni pairs at 4.05 Å and in all at 5.10 Å. The real crystal's pattern can be another.", "Spin–orbit coupling is added to the collinear state by second variation. In r²SCAN the spin moments within atomic spheres are Ni ±0.44 μB.", "The spins lie in the plane at right angles to c. Along c they cost 0.42 meV per magnetic atom more, so K = −1.34 MJ/m³, to within about 0.05 from the k-points and how they are summed.", "In meV per magnetic atom, the energy along a less that along c is made of −0.45 from spin–orbit coupling in second variation with smearing, +0.03 from removing the smearing and +0.00 from the dipolar fields between the atoms (without a sample's shape). Half the change in each element's spin–orbit energy is La +0.02, Ni +0.08, Pt −0.38. That splits what two elements cause together equally between them, and would add up to the first part if second order were exact. Here the shares add up to −0.28, which is far from it, so they are at best a rough guide to which element causes the anisotropy.", "Orbital moments are means over a site's atoms, projected on orthogonalised (Löwdin) atomic orbitals, in second variation, and positive where parallel to the atom's spin.", "The dipolar part is summed over the spin density of the run without spin–orbit coupling. It leaves out each atom's field on itself, taking an atom to be all the points that lie nearest to it.", "In its projected form, r²SCAN sees the spin density only along the direction that is being tested, so a tilt of the spins away from that direction has no exchange field.", "The finest k-mesh has 6,615 points. The directions' energies are summed on it by tetrahedra, which have no smearing but converge more slowly with the k-mesh. The density, the spin and orbital moments and the elements' shares have a Gaussian smearing of 0.1 eV. The PAW data and the cutoff, of 627 eV, are the defaults of the DFT code.", "The remaining notes are on the crystal's structure and ground state.", "The magnetic order is undecided, since the lowest states are too close to rank with confidence. DFT often gives a metal weak moments that the real one lacks, so this one's may not be real.", "The moments vanish in a run with spin–orbit coupling, so the magnetic order that is given may exist only without it."]}, "run_times": {"this_property": ["r²SCAN single point (12 atoms, 245 k-points, spin-polarised): 78 s on 4 vCPUs (Intel Xeon).", "NumPy and SciPy, dipolar sum over the spin density: 19 s on 4 vCPUs (Intel Xeon).", "r²SCAN single point with force-theorem magnetic anisotropy, continued from the converged state, 2 runs (12 atoms, 245 k-points, spin-polarised): 12 min (1,960-point k-mesh for the non-self-consistent bands) and 23 min (6,615-point k-mesh for the non-self-consistent bands) on 4 vCPUs (Intel Xeon).", "Together these used 2.5 vCPU-hours."]}}